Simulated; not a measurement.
{"material": "A free film of monoclinic (P2₁/c) ZrO2 with (001) faces, 6 layers of cations thick, at its crystal's own lattice, with 2 × (O replaced by NH) on each face of the cell", "series": ["A free film of monoclinic (P2₁/c) ZrO2 with (001) faces, 6 layers of cations thick, at its crystal's own lattice, with both faces ended alike. What changes is the ending.", "A free film of a compound in the phase monoclinic (P2₁/c) with (001) faces, 6 layers of cations thick, at its crystal's own lattice, with 2 × (O replaced by NH) on each face of the cell. What changes is the compound.", "A free film of monoclinic (P2₁/c) ZrO2 with (001) faces, 6 layers of cations thick, at its crystal's own lattice, with n × (O replaced by NH) on each face of the cell. What changes is the number n.", "A free film of ZrO2 with faces that come from the fluorite cube's {100}, 6 layers of cations thick, at its crystal's own lattice, with 2 × (O replaced by NH) on each face of the cell. What changes is the phase and its face."], "method": "Plane-wave PAW DFT in VASP 6.6.1, with static nuclei and a 600 eV cutoff, on a neutral periodic film of Zr12O20N4H4 with 14 Å of vacuum and a dipole correction. It was cut from the crystal's r²SCAN+rVV10 structure (indexed on a cell of 5.130, 5.234 and 5.291 Å at 90.0°, 99.1° and 90.0°), with a face of 5.130 × 5.234 Å at 90.0°. Energies are on a 2×2 k-mesh that is shifted off Γ. Levels are on a 2×2 one with Γ, which can miss a band's edge, and so are HSE06's energies, as differences from r²SCAN+rVV10's. One-shot HSE06 is HSE06's energy and levels on r²SCAN+rVV10's orbitals, without self-consistency. There is no vibrational energy, substrate or electrode. The learned potential PET-MAD, with an electrostatic term of ours, relaxed 657 arrangements of a face on 1 cut of the crystal, with the inside held, and then 39 whole films. It also relaxed 1 start made from the forms that like films take at another thickness or strain, in a smaller cell or in a like compound. With steps from PET-MAD, r²SCAN+rVV10 relaxed 5 structures, and this is the lowest that keeps the phase. The others ended +0.02, +0.03, +0.04 and +0.06 eV from it. No larger cell was searched, and no other phase unless this film or a like one fell into it. Every atom was free, with no symmetry. The other functionals' values are single points on that structure and on its crystal's. By our own marks, a film keeps its phase if at most a twentieth of its middle layers' bonds break, as few are new, and as vectors they lie within 0.42 Å of the crystal's on average. A bond that moves by over 1.2 Å counts as broken.", "known_errors": ["We have no measured energy for this sort of ending.", "The crystals' ionisation energies in HSE06, one-shot or self-consistent, against 9 from photoemission on oxides and GaN: 7% off on average (our mark is 10%), and 3 are too large in size; the changes between them are 71% off (mark 50%), and 24 of 27 go the right way. This missed our marks.", "A search with twice the effort, from another seed, found a lower form, by over 0.02 J/m², in 3 of 34 films with an ending or moved ions that keep their phase. The largest gain was 0.09 J/m², or 8% of their mean surface energy.", "The records give the forms so found, but a film with no such start may have missed as much.", "With hydrogen on the faces, the levels depend on which of several nearly tied arrangements is lowest. In 33 of our first 94 watered films with several forms, those within 0.1 eV of each other differed by over 0.5 eV in the vacuum's step, and by up to 1.9 eV, or 30% of an ionisation energy.", "In PBEsol, Quantum ESPRESSO's energies for each area differ from VASP's by 1.1% on average, in 82 of our bare films.", "On average over the 319 of our bare ZrO2 films that had both, one-shot HSE06 differs from self-consistent HSE06 by 0.2% in the energy for each area, +0.05 eV (+0.6%) in the ionisation energy and +0.12 eV (+2.4%) in the gap."], "thickness_at_the_crystal's_density_nm": 1.57, "r²SCAN+rVV10_phase": "Of the 42 bonds that its middle has as cut, it has broken 0, and it has made 0 new. As vectors they lie 0.14 Å from the crystal's. The coordination there is 6.6. So it keeps its phase.", "energies": {"about": "The film's energy over that of its crystal and the gases, for the area of its two faces, so it's their mean. The cell takes up 4 NH3 and gives off 4 H2O, as free molecules at 0 K.", "surface_energy_J_per_m2": {"r²SCAN+rVV10": 3.079, "r²SCAN": 2.88, "PBEsol": 2.667, "LDA": 2.93, "one-shot HSE06": 2.648, "HSE06": 2.651, "spread_as_percent_of_the_main_value": 14}, "the_compound's_usual_phase": "monoclinic (P2₁/c)", "the_film's_energy_over_that_phase's_crystal_and_the_gases_meV_per_cation": {"r²SCAN+rVV10": 859.9, "r²SCAN": 804.3, "PBEsol": 744.9, "LDA": 818.3, "one-shot HSE06": 739.4, "HSE06": 740.3}, "coverage": "7.45 × (O replaced by NH) per nm²", "energy_of_the_change_from_the_bare_film_eV": {"for": "each (O replaced by NH)", "r²SCAN+rVV10": 1.05, "r²SCAN": 1.089, "PBEsol": 0.939, "LDA": 0.914, "one-shot HSE06": 0.982, "HSE06": 0.984, "methods_agree_on_the_sign": "yes"}}, "r²SCAN+rVV10_stress": {"about": "The film's stress beyond its crystal's, as the mean of its two faces. It's positive where a face would shrink, and x is along the cell's first axis.", "surface_stress_N_per_m": {"xx": -1.35, "yy": 1.94, "xy": 3.44}}, "levels_eV": {"the_top's_vacuum_over_the_bottom's": {"r²SCAN+rVV10": 0.0, "r²SCAN": 0.0, "PBEsol": 0.0, "LDA": 0.0, "HSE06": 0.0}, "about_the_edges": "Against the vacuum beside each face. The film's own edges are its last filled and first empty levels, wherever in the film they lie. The crystal's edges are those of the bulk, placed by the mean potential at the middle layers' cations, so they leave out surface states and confinement.", "the_film's_own_edges": {"r²SCAN+rVV10": {"top": {"ionisation_energy": 5.54, "electron_affinity": 2.03}, "bottom": {"ionisation_energy": 5.55, "electron_affinity": 2.04}, "gap": 3.51}, "one-shot HSE06": {"top": {"ionisation_energy": 6.13, "electron_affinity": 1.65}, "bottom": {"ionisation_energy": 6.14, "electron_affinity": 1.66}, "gap": 4.48}, "HSE06": {"top": {"ionisation_energy": 6.06, "electron_affinity": 1.67}, "bottom": {"ionisation_energy": 6.07, "electron_affinity": 1.67}, "gap": 4.4}}, "the_crystal's_edges": {"r²SCAN+rVV10": {"top": {"ionisation_energy": 5.9, "electron_affinity": 1.75}, "bottom": {"ionisation_energy": 5.9, "electron_affinity": 1.76}, "gap": 4.14}, "one-shot HSE06": {"top": {"ionisation_energy": 6.63, "electron_affinity": 1.32}, "bottom": {"ionisation_energy": 6.64, "electron_affinity": 1.32}, "gap": 5.31}, "HSE06": {"top": {"ionisation_energy": 6.53, "electron_affinity": 1.31}, "bottom": {"ionisation_energy": 6.54, "electron_affinity": 1.31}, "gap": 5.22}}, "change_in_the_crystal's_ionisation_energy_from_the_bare_film_as_the_faces'_mean": {"r²SCAN+rVV10": -1.72, "one-shot HSE06": -1.72, "HSE06": -1.8, "methods_agree_on_the_sign": "yes"}}, "r²SCAN+rVV10_structure": {"about": "Coordinations are Hoppe's effective ones, with their weighted bond lengths. An anion's charge is Bader's, with its hydrogens'. A face's anions are those down to 1.2 Å under its outer layer of cations.", "space_group_within_0.05_A": "P-1", "its_cut_leaves_two_like_faces": true, "the_crystal": {"coordination": 6.7, "bond_A": 2.143, "bader_charge_e": 2.67, "anions": ["4 O on 3 cations at 2.10 Å, -1.31 e", "4 O on 4 cations at 2.21 Å, -1.36 e"]}, "layers_of_cations_from_the_top": {"coordination": [4.9, 6.5, 6.6, 6.6, 6.5, 4.9], "bond_A": [2.088, 2.146, 2.141, 2.141, 2.146, 2.088], "bader_charge_e": [2.53, 2.64, 2.67, 2.67, 2.64, 2.53]}, "spacings_between_them_A": [2.551, 2.642, 2.644, 2.641, 2.551], "their_changes_from_the_crystal's_percent": [-2.3, 1.1, 1.2, 1.1, -2.3], "each_face's_anions_and_any_foreign_ones_inside": {"top": ["1 N on 4 cations at 2.20 Å, -1.71 e", "1 NH2 on 2 cations at 2.36 Å, -0.68 e", "1 O on 2 cations at 2.03 Å, -1.29 e", "1 O on 3 cations at 2.09 Å, -1.31 e"], "bottom": ["1 N on 4 cations at 2.20 Å, -1.71 e", "1 NH2 on 2 cations at 2.36 Å, -0.69 e", "1 O on 2 cations at 2.03 Å, -1.29 e", "1 O on 3 cations at 2.09 Å, -1.31 e"]}, "cell_A": [[5.13, 0.0, 0.0], [0.0, 5.234, 0.0], [0.0, 0.0, 31.0]], "fractional_positions": {"H": "0.8879 0.3031 0.7737; 0.0732 0.0641 0.7602; 0.1311 0.9480 0.2395; 0.3167 0.7088 0.2263", "N": "0.9515 0.2009 0.7477; 0.4757 0.2588 0.6796; 0.7282 0.7544 0.3203; 0.2528 0.8117 0.2522", "O": "0.3664 0.7462 0.7476; 0.8711 0.7164 0.6932; 0.3970 0.7620 0.6631; 0.0066 0.3171 0.6492; 0.9376 0.8210 0.6090; 0.5603 0.2622 0.5899; 0.4766 0.7514 0.5799; 0.0970 0.1999 0.5626; 0.0212 0.6948 0.5233; 0.6451 0.2512 0.5049; 0.5590 0.7616 0.4950; 0.1828 0.3179 0.4766; 0.1070 0.8130 0.4373; 0.7275 0.2615 0.4200; 0.6438 0.7508 0.4100; 0.2666 0.1919 0.3909; 0.1972 0.6957 0.3507; 0.8069 0.2512 0.3368; 0.3327 0.2967 0.3067; 0.8377 0.2669 0.2523", "Zr": "0.6158 0.9633 0.7152; 0.1904 0.4943 0.7049; 0.6934 0.5431 0.6333; 0.2556 0.0579 0.6223; 0.7802 0.9633 0.5492; 0.3420 0.4656 0.5360; 0.8622 0.5473 0.4639; 0.4239 0.0495 0.4507; 0.9484 0.9554 0.3776; 0.5105 0.4702 0.3666; 0.0135 0.5190 0.2950; 0.5883 0.0500 0.2846"}}, "run_times": ["a crystal's r²SCAN+rVV10 relaxation in VASP, with steps from PET-MAD, 10 runs (12 to 24 atoms): 274 to 1,537 s each on 16 vCPUs (AMD EPYC, Intel Xeon).", "a search of the faces with the learned potential PET-MAD, 5 runs (36 to 40 atoms): 166 to 200 s each on 16 vCPUs (AMD EPYC, Intel Xeon).", "a film's r²SCAN+rVV10 relaxation in VASP, with steps from PET-MAD, 6 runs (36 to 40 atoms): 556 to 1,055 s each on 16 vCPUs (AMD EPYC).", "relaxations with the learned potential PET-MAD, 3 runs (36 to 40 atoms): 29 to 32 s each on 8 vCPUs (AMD EPYC, Intel Xeon).", "a film's single points in VASP, in r²SCAN+rVV10, r²SCAN, PBEsol and the LDA, with Bader's charges by critic2, 2 runs (36 to 40 atoms): 471 to 521 s each on 16 vCPUs (AMD EPYC).", "a film's one-shot HSE06 single point in VASP, after one in r²SCAN+rVV10, 2 runs (36 to 40 atoms): 351 to 375 s each on 16 vCPUs (AMD EPYC).", "a film's HSE06 single point in VASP, after one in r²SCAN+rVV10, 2 runs (36 to 40 atoms): 2,932 to 3,119 s each on 32 vCPUs (AMD EPYC).", "a crystal's single points in VASP, in r²SCAN+rVV10, r²SCAN, PBEsol and the LDA, with Bader's charges by critic2 (12 atoms): 157 s on 8 vCPUs (Intel Xeon).", "a crystal's one-shot HSE06 single point in VASP, after one in r²SCAN+rVV10, 2 runs (12 atoms): 108 to 197 s each on 8 vCPUs (AMD EPYC, Intel Xeon).", "a crystal's HSE06 single point in VASP, after one in r²SCAN+rVV10 (12 atoms): 645 s on 16 vCPUs (Intel Xeon).", "a crystal's single points in VASP, in r²SCAN+rVV10, r²SCAN, PBEsol and the LDA, with Bader's charges by critic2 (12 atoms): 179 s on 16 vCPUs (AMD EPYC).", "a crystal's HSE06 single point in VASP, after one in r²SCAN+rVV10 (12 atoms): 1,148 s on 32 vCPUs (AMD EPYC).", "a crystal's r²SCAN+rVV10 relaxation in VASP, with steps from PET-MAD, 2 runs (12 atoms): 330 to 446 s each on 8 vCPUs (Intel Xeon).", "a molecule's r²SCAN+rVV10 relaxation in VASP, and its single points in the other functionals, 2 runs (3 to 4 atoms): 344 to 457 s each on 16 vCPUs (AMD EPYC, Intel Xeon)."]}